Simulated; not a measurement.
{"formula": "Ca3Al2P4", "space_group": "C2/c", "property": "surface energy and band edges", "of": {"face": "(1 1 0)", "termination": "Ca, with P at 0.39 Å beneath it as cut"}, "method": {"name": "r²SCAN on a slab, with HSE06 for the band edges that are marked so", "program": "dft", "known_error": "In our tests on ten faces, ionisation energies were on average 0.4 eV off in HSE06 and 0.8 in r²SCAN, and up to 1.1 and 1.7 too low (MgO), and seven faces' affinities 0.3 and 0.4 eV off on average, and up to 0.9 and 1.2; the surface energy is untested."}, "notes": ["The cut parts a slightly buckled plane of atoms, and a face that ends in the whole plane can have very different values.", "The cut breaks 11.6 Ca–P (2.91 to 2.96 Å) and 3.9 Al–P (2.40 Å) bonds per nm², for the two new faces together.", "The slab is bare and stoichiometric. A learned potential (PET-OMat) chose its cut and starting positions, from which r²SCAN relaxed it, with its middle held. A reconstruction may have been missed.", "The remaining notes are on the crystal's structure and ground state.", "The gap in r²SCAN is typically 20 to 30% too narrow, by our tests."], "values": {"surface_energy_J_per_m2": 0.94, "ionisation_energy_eV": 3.6, "electron_affinity_eV": 2.04, "ionisation_energy_hse06_eV": 3.79, "electron_affinity_hse06_eV": 1.87, "gap_at_face_eV": 1.56, "tensile_surface_stress_averaged_over_directions_N_per_m": 0.4, "outer_atoms_move_out_from_slab_middle_A": {"Ca": -0.17}}, "structure": {"cell": {"a": 12.631, "b": 9.821, "c": 6.46, "beta": 90.39}, "sites": [["Ca", "4e", 0, 0.0986, 0.25], ["Ca", "8f", 0.1206, 0.3708, 0.972], ["Al", "8f", 0.2037, 0.124, 0.5892], ["P", "8f", 0.1136, 0.3281, 0.4765], ["P", "8f", 0.1558, 0.0859, 0.9359]], "relaxed_in": "r²SCAN", "starting_structure": "a calculated one from the Materials Project", "slab": {"atoms": 54, "thickness_A": 23.3, "surface_cell": {"a": 6.46, "b": 8.0, "gamma": 89.7}}}, "ground_state": {"method": "r²SCAN", "program": "dft", "energy_above_hull_meV_per_atom": 0, "magnetic_order": "none"}, "notes_on_the_results": {"notes": ["Another cut of this face gives 0.92 J/m²."]}, "run_times": {"this_property": ["The learned potential PET-OMat, first guess at the structure, which DFT may not use (18 atoms): 8 s on 4 vCPUs (AMD EPYC).", "The learned potential PET-OMat, screening and relaxations of candidate slabs, 3 runs (at most 128 atoms): from 92 s (1 face) to 4.4 min (13 faces) on 16 vCPUs (AMD EPYC), summing to 8.6 min.", "r²SCAN relaxation in a fixed cell (72 atoms, 4 k-points, cell with vacuum, 6 steps): 4 s on one H100 GPU.", "r²SCAN relaxation in a fixed cell (72 atoms, 6 k-points, cell with vacuum, 5 steps): 75 s on 16 vCPUs (AMD EPYC).", "r²SCAN single point, 2 runs (72 atoms, 6 k-points, cell with vacuum): 4 to 5 s each on one H100 GPU.", "r²SCAN single point (18 atoms, 54 k-points): 15 s on 4 vCPUs (Intel Xeon 6975P-C).", "r²SCAN single point (36 atoms, 24 k-points): 11 s on 16 vCPUs (Intel Xeon).", "r²SCAN relaxation in a fixed cell, 6 runs (cell with vacuum): from 18 s (36 atoms, 9 k-points, 5 steps) to 2.2 min (108 atoms, 6 k-points, 6 steps) on 16 vCPUs (AMD EPYC), summing to 4.9 min.", "r²SCAN single point, 14 runs: from 16 s (72 atoms, 2 k-points, cell with vacuum) to 4.5 min (108 atoms, 28 k-points, cell with vacuum) on 16 vCPUs (AMD EPYC), summing to 14 min.", "r²SCAN single point, 4 runs: from 10 s (18 atoms, 36 k-points) to 30 s (36 atoms, 4 k-points, cell with vacuum) on 4 vCPUs (AMD EPYC), summing to 83 s.", "r²SCAN single point with band energies, 4 runs (cell with vacuum): from 46 s (54 atoms, 12 k-points, bands at 20 k-points) to 3.3 min (108 atoms, 6 k-points, bands at 17 k-points) on 16 vCPUs (AMD EPYC), summing to 7.1 min.", "r²SCAN single point with band energies, 2 runs (18 atoms, bands at 1 k-point): 12 s (30 k-points) and 15 s (36 k-points) on 4 vCPUs (AMD EPYC).", "HSE06 single point with band energies (18 atoms, 36 k-points, bands at 1 k-point): 20 s on 16 vCPUs (AMD EPYC).", "HSE06 single point, 4 runs (cell with vacuum): from 26 s (36 atoms, 4 k-points) to 97 s (72 atoms, 2 k-points) on 16 vCPUs (AMD EPYC), summing to 3.8 min.", "Together these used 11 vCPU-hours and 13 s of an H100.", "These runs were for 5 cuts of its faces together."]}}